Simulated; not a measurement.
{"formula": "Tl6WO12", "space_group": "R-3", "property": "electric field gradients and quadrupole couplings", "method": {"name": "r²SCAN", "program": "dft", "known_error": "In our tests on 74 crystals, 83 quadrupole couplings of various elements lay typically 10% from the measured ones, and within 25% four times in five, though small ones can be far off."}, "notes": ["The gradients are for atoms at rest. Vzz is the tensor's principal value of largest size. A coupling is the size of eQVzz/h, for the isotope's tabulated quadrupole moment Q (Stone, IAEA, INDC(NDS)-0833, 2021). A site's number counts its element's sites in the structure's order.", "Spin–orbit coupling is left out, which can move the gradients at and beside Tl and W. In our tests it moved some heavy elements' by next to nothing, and Bi's in Bi₂Se₃ by over half.", "We haven't compared a gradient at Tl and W with measurement, so the known error doesn't cover it."], "caution": "Some of these results are doubtful; see the notes after them.", "values": {"sites": {"Tl": {"Vzz_1e21_V_per_m2": -31.7, "asymmetry": 0.61}, "W": {"Vzz_1e21_V_per_m2": 6.02, "asymmetry": 0.0}, "O1": {"Vzz_1e21_V_per_m2": -6.08, "asymmetry": 0.9, "Vzz_axis": "at 87° to its shortest bond (to Tl)", "isotope": "17O", "quadrupole_coupling_size_MHz": 3.77, "highest_NQR_line_MHz": 1.01}, "O2": {"Vzz_1e21_V_per_m2": -3.19, "asymmetry": 0.53, "Vzz_axis": "at 77° to its shortest bond (to W)", "isotope": "17O", "quadrupole_coupling_size_MHz": 1.98, "highest_NQR_line_MHz": 0.565}}}, "structure": {"cell": {"a": 9.77, "c": 9.399}, "sites": [["Tl", "18f", 0.0415, 0.2555, 0.6516], ["W", "3a", 0, 0, 0], ["O", "18f", 0.0199, 0.2225, 0.3969], ["O", "18f", 0.0247, 0.1748, 0.8861]], "relaxed_in": "r²SCAN", "starting_structure": "a calculated one from the Materials Project"}, "ground_state": {"method": "r²SCAN", "program": "dft", "energy_above_hull_meV_per_atom": 0, "magnetic_order": "none"}, "notes_on_the_results": {"notes": ["By Löwdin's projections, O1's p orbital along the axis of Vzz holds 1.73 electrons, and the two across it 1.58 each on average; O2's p orbital along the axis of Vzz holds 1.70 electrons, and the two across it 1.61 each on average. These counts move charge from anions to cations, so they compare only between sites with like neighbours, and to about 0.03 electron. In our tests an imbalance of under 0.2 electron followed the gradient poorly.", "Where the asymmetry is near 1, Vzz's sign and axis say little.", "The remaining notes are on the crystal's structure and ground state.", "At its size, the gap in r²SCAN is typically 20 to 40% too narrow, by our tests, and can be under half the real one."]}, "run_times": {"this_property": ["r²SCAN single point with electric field gradients (19 atoms, 160 k-points): 29 s on 4 vCPUs (Intel Xeon).", "r²SCAN single point (19 atoms, 160 k-points): 37 s on 4 vCPUs (Intel Xeon).", "Together these used 4.4 vCPU-minutes."]}}